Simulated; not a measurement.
{"formula": "FeAgSb6", "space_group": "C2/m", "property": "relaxed structure and formation energy", "method": {"name": "r²SCAN+rVV10", "program": "dft", "known_error": "On compounds with a large volume per atom in our tests, it missed measured formation enthalpies by 0.06 eV per atom and volumes by 1.7% on average. Its competing phases and elements may have used any of our builds. Put on one zero, their energies agreed within 0.13 meV per atom in nine of ten, but about one magnetic run in fifty ended in another state."}, "notes": ["A learned potential took the relaxation's first steps, and DFT finished it. No distortion of lower symmetry was looked for, except any that an order of spins or orbitals brings, so the crystal may be unstable against one.", "The values with spin–orbit coupling rest on a further run, with no atom moved and the spins started along c. All the others leave it out.", "The hull is built from a list of measured and predicted phases of these elements, in the same method. Most of those were relaxed by a learned potential and then loosely by DFT, which in a few left the potential's cell as it was.", "In our tests the cohesive energies of 22 transition metals missed by 0.4 eV per atom on average, and a compound carries its elements' errors in proportion.", "The states at the Fermi level are averaged over about 0.1 eV.", "A label such as Sb1 counts that element's sites, in the structure's order.", "The formation energy is relative to ferromagnetic bcc Fe, fcc Ag and rhombohedral Sb.", "Our list of phases has no other structure of this formula, so none was compared.", "r²SCAN puts the magnetic metals Cr, Fe and Co too low in energy beside many of their compounds, so one that has been made can seem unstable, most of all where that element is among its competing phases. In our tests, the formation energies of CoSb, Co₂P, Zr₂Co, HfCo₂, FeGe, FeSi and Cr₃Si lay about 0.1 to 0.2 eV per atom above measured ones, but those of Pt's alloys with Cr or Fe (CrPt₃, FePt, FePt₃ and Fe₃Pt) lay about as far below.", "r²SCAN+rVV10 can give a metal moments that are too large, or that the real one lacks, and can choose the wrong order."], "values": {"formation_energy_eV_per_atom": 0.095, "energy_above_hull_meV_per_atom": 95, "cohesive_energy_eV_per_atom": 3.01, "band_gap_eV": 0.0, "states_at_fermi_level_per_eV_per_atom": 0.32, "unenhanced_sommerfeld_coefficient_mJ_per_K2_per_mol_of_atoms": 0.75, "density_g_per_cm3": 7.23, "volume_Å3_per_atom": 25.68, "magnetic_order": "ferromagnetic", "kind_of_order_is_decided_in_this_method": true, "net_moment_μB_per_formula_unit": 0.69, "formation_energy_with_spin_orbit_eV_per_atom": 0.097, "band_gap_with_spin_orbit_eV": 0.0, "states_at_fermi_level_with_spin_orbit_per_eV_per_atom": 0.33, "dimensions_of_bonding": 3, "is_polar": false, "nearest_neighbours_Å": {"Fe–Sb": 2.51, "Ag–Sb": 2.72}, "neighbours": {"Fe": "6 Sb (2 at 2.51, 2 at 2.53 and 2 at 2.57 Å) [octahedron, angles 84 to 96°]", "Ag": "6 Sb (2 at 2.72, 2 at 2.79 and 2 at 2.82 Å) [octahedron, angles 78 to 102°]", "Sb1": "2 Ag at 2.72 Å and 2 Sb at 2.89 and 2.97 Å", "Sb2": "2 Fe at 2.57 Å (129° apart) and 2 Sb at 2.89 and 2.97 Å", "Sb3": "1 Fe at 2.51 Å, 1 Ag at 2.82 Å and 2 Sb at 2.89 and 2.95 Å", "Sb4": "1 Fe at 2.53 Å, 1 Ag at 2.79 Å and 2 Sb at 2.91 and 2.94 Å"}, "lowest_mixture_of_other_formulas": [{"formula": "Sb", "share_of_atoms": 0.75}, {"formula": "Ag", "share_of_atoms": 0.125}, {"formula": "Fe", "share_of_atoms": 0.125}], "energy_above_that_mixture_meV_per_atom": 95}, "structure": {"cell": {"a": 13.175, "b": 9.257, "c": 9.393, "beta": 134.16}, "sites": [["Fe", "4e", 0.25, 0.25, 0], ["Ag", "4f", 0.25, 0.25, 0.5], ["Sb", "4i", 0.1387, 0, 0.2888], ["Sb", "4i", 0.176, 0, 0.0194], ["Sb", "8j", 0.0164, 0.3441, 0.8599], ["Sb", "8j", 0.1527, 0.1591, 0.6702]], "relaxed_in": "r²SCAN+rVV10", "before_relaxation": {"source": "a calculated one from the Alexandria database", "space_group": "C2/m", "cell": {"a": 13.293, "b": 9.328, "c": 9.49, "beta": 134}, "sites": [["Fe", "4e", 0.25, 0.25, 0], ["Ag", "4f", 0.25, 0.25, 0.5], ["Sb", "4i", 0.1354, 0, 0.2861], ["Sb", "4i", 0.1786, 0, 0.0217], ["Sb", "8j", 0.0171, 0.3427, 0.8606], ["Sb", "8j", 0.1534, 0.1594, 0.6723]]}}, "run_times": {"relaxation_and_ground_state": ["The learned potential PET-OMat, first guess at the structure, which DFT may not use (16 atoms): 10 s on 4 vCPUs (AMD EPYC).", "r²SCAN+rVV10 single point, 27 runs: from 7 s (16 atoms, 105 k-points, light settings) to 4.4 min (32 atoms, 108 k-points, spin-polarised) on 16 vCPUs, summing to 21 min.", "r²SCAN+rVV10 relaxation, 3 runs (spin-polarised): from 50 s (16 atoms, 105 k-points, 5 steps) to 2.1 min (16 atoms, 105 k-points, 10 steps) on 16 vCPUs, summing to 4.8 min.", "r²SCAN+rVV10 single point with band energies (16 atoms, 6×6×6 k-mesh, bands at 171 k-points, spin-polarised): 69 s on 16 vCPUs (AMD EPYC).", "r²SCAN+rVV10 single point with density of states (16 atoms, 45 k-points, 360-point k-mesh for the density of states, spin-polarised): 31 s on 16 vCPUs (AMD EPYC).", "r²SCAN+rVV10+SOC single point with density of states (16 atoms, 45 k-points, 360-point k-mesh for the density of states): 1.9 min on 16 vCPUs (AMD EPYC).", "Together these used 7.9 vCPU-hours."]}}